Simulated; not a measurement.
{"formula": "CrNi2Ir", "space_group": "P4/mmm", "property": "plasma frequency and Fermi velocity", "method": {"name": "r²SCAN", "program": "The DFT code and BoltzTraP2 26.3.1", "known_error": "In our tests on 28 metals, its plasma frequencies missed the measured ones by 13% in the median and were mostly too high, most of all in the magnets Fe and FeSn, at 1.7 and 2.6 times the measured."}, "notes": ["BoltzTraP2 interpolated the bands from 364 irreducible k-points. The sums over the Fermi surface are at 300 K, without spin–orbit coupling. The plasma frequency is Drude's, unscreened. All electrons are taken to have one mean free path λ, which isn't calculated. Correlations that make electrons heavier are left out.", "These are the figures of the magnetic order that is given, and can change much with that order.", "The remaining notes are on the crystal's structure and ground state.", "r²SCAN puts the magnetic metals Cr, Fe and Co too low in energy beside many of their compounds, so one that has been made can seem unstable, most of all where that element is among its competing phases.", "r²SCAN can give a metal moments that are too large, or that the real one lacks, and can choose the wrong order."], "values": {"plasma_frequency_eV": 5.39, "rms_fermi_velocity_1e5_m_per_s": 3.67, "resistivity_times_mean_free_path_1e-16_ohm_m2": 7.0, "lowest_plasma_frequency_eV": 5.14, "highest_plasma_frequency_eV": 5.84, "resistivity_times_mean_free_path_along_best_axis_1e-16_ohm_m2": 5.81, "resistivity_times_mean_free_path_along_worst_axis_1e-16_ohm_m2": 7.79, "spin_polarisation_of_current_percent": 53}, "structure": {"cell": {"a": 3.624, "c": 3.647}, "sites": [["Cr", "1a", 0, 0, 0], ["Ni", "2e", 0, 0.5, 0.5], ["Ir", "1c", 0.5, 0.5, 0]], "relaxed_in": "r²SCAN", "starting_structure": "a calculated one from the Alexandria database"}, "ground_state": {"method": "r²SCAN", "program": "dft", "energy_above_hull_meV_per_atom": 51, "magnetic_order": "ferrimagnetic"}, "notes_on_the_results": {"notes": ["The plasma frequency is 5.14 eV in the ab plane and 5.84 along c, with a root mean square of 5.39.", "The resistivity times λ is 7.79 × 10⁻¹⁶ Ω m² in the ab plane and 5.81 along c, with a harmonic mean of 7.00.", "The mean plasma frequency is 4.71 eV for the majority spin and 2.61 eV for the minority spin, which add in squares. In these sums the two spins have 0.83 and 0.15 states per eV and atom, with root-mean-square velocities of 3.50 and 4.51 × 10⁵ m/s. With one relaxation time, the current's spin polarisation is 53%, in favour of the majority spin."]}, "run_times": {"this_property": ["r²SCAN single point with band energies (4 atoms, 4,212 k-points, bands at 150 k-points, spin-polarised): 45 s on 4 vCPUs (Intel Xeon).", "r²SCAN single point with band energies, 2 runs (4 atoms, 4,212 k-points, spin-polarised): 10 s (bands at 320 k-points) and 16 s (bands at 364 k-points) on 16 vCPUs.", "BoltzTraP2, band interpolation and Boltzmann transport, 2 runs (4 atoms): 10 s (16 bands, 150 irreducible k-points) and 12 s (17 bands, 364 irreducible k-points) on 4 vCPUs (Intel Xeon).", "Together these used 11 vCPU-minutes."]}}